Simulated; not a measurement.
{"formula": "Co2FeAl", "space_group": "Fm-3m", "property": "vacancy", "of": {"defect": "Fe vacancy", "ends_as": "Co on Fe's site beside a vacancy of Co", "charge": 0}, "method": {"name": "r²SCAN supercell, relaxed in a fixed cell", "program": "dft", "known_error": "In 25 pure metals the vacancy's energy was 0.3 eV from the measured one on average and up to 1.1 eV off; no alloy or metallic compound was checked, and of magnetic compounds only two oxides, whose O vacancies were 0.3 and 0.9 eV too high."}, "notes": ["It is in a ferromagnetic supercell of 64 atoms that repeats every 9.8 Å.", "In the compound the chemical potential of Fe is at most its element's, and wherever it is lower, the vacancy costs less by as much.", "The remaining notes are on the crystal's structure and ground state.", "r²SCAN can give a metal moments that are too large, or that the real one lacks, and can choose the wrong order."], "values": {"formation_energy_with_its_atom_put_in_its_element_eV": 2.31, "the_same_with_no_atom_moved_eV": 3.83, "element_as": "ferromagnetic bcc Fe (space group Im-3m)", "change_of_net_moment_muB": -1.5}, "structure": {"cell": {"a": 5.659}, "sites": [["Co", "8c", 0.25, 0.25, 0.25], ["Fe", "4a", 0, 0, 0], ["Al", "4b", 0.5, 0.5, 0.5]], "relaxed_in": "r²SCAN", "starting_structure": "a calculated one from the Materials Project"}, "ground_state": {"method": "r²SCAN", "program": "dft", "energy_above_hull_meV_per_atom": 0, "magnetic_order": "ferromagnetic"}, "notes_on_the_results": {"notes": ["Relaxing moves the nearest atoms: 8 Co by up to 2.41 Å inwards; 6 Al by 0.02 Å inwards on average. One Co atom moves into the empty site and leaves its own, so the defect is an antisite beside a vacancy of Co. The distances that shorten by 0.4 Å or more, to under 3.6 Å, are 3 Co–Co from 2.83 to 2.43 Å, 3 Co–Co from 4.00 to 2.44 Å, 1 Co–Co from 4.90 to 2.49 Å and 3 Al–Co from 4.69 to 2.87 Å.", "A learned potential (PET-OMat) gave DFT its first guess. It also pushed the atoms around this vacancy to look for other minima, and the lowest that it reached in that way led DFT to the form that counts. Such a search can miss a still lower one. Also relaxed: the same site from its first guess, 1.50 eV higher (its largest move is Al's 0.02 Å)."]}, "run_times": {"this_property": ["The learned potential PET-OMat, relaxations of a supercell with a vacancy (63 atoms, 1 defect position): 24 s on 16 vCPUs (Intel Xeon).", "r²SCAN relaxation in a fixed cell, 3 runs (3×3×3 k-mesh, spin-polarised, 4 steps): from 4.0 min to 12 min (both of those: 63 atoms) on 16 vCPUs (AMD EPYC), summing to 22 min.", "r²SCAN single point, 2 runs (4 atoms, spin-polarised): 3 s (432 k-points) and 8 s (3,456 k-points) on 4 vCPUs (AMD EPYC).", "r²SCAN single point, 2 runs (63 atoms, spin-polarised): 2.7 min (3×3×3 k-mesh) and 15 min (6×6×6 k-mesh) on 16 vCPUs (AMD EPYC).", "Together these used 11 vCPU-hours.", "Its runs, timed or not, include those on the perfect crystal, but not any shared ones behind its element's energy."]}}